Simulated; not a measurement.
{"fragment": "IrCp(CO)2", "formula": "IrC7H5O2", "abbreviations": {"Cp": "cyclopentadienyl, C5H5"}, "face": "Ir(100)", "about": "Part of a network of reactions for the thermal atomic layer deposition of Ir on itself. The slab was cut from the crystal at rev-vdW-DF2's lattice (a = 3.859 Å), and is 7.7 Å thick, with its lowest 60% of atoms held. In rev-vdW-DF2 its surface energy is 22% above that of the lowest face that was tried, (111). In rev-vdW-DF2's tests of this slab with Cl, CO and an adatom, a finer k-mesh than the energies' moved an energy of adsorption by up to 0.009 eV (0.5%), a wider cell (where the site was the same) by 0.02 eV (0.9%), and more held layers by 0.06 eV (3.3%), where the percentages are of those energies' mean size. This face is as it was cut. A real clean Ir(100) takes on a denser, nearly hexagonal top layer, which many adsorbates undo, and which wasn't calculated.", "method": "Plane-wave PAW DFT. rev-vdW-DF2 made the structures and vibrations, from starts that learned potentials proposed, and r²SCAN+rVV10, optB88-vdW and RPBE are single points on those structures. optB88-vdW is close kin to rev-vdW-DF2, so their agreement shows little, and RPBE has no dispersion, so it binds large fragments too weakly. A star marks what is adsorbed. Each fragment is alone in its cell on a clean face, where a film that grows is crowded and rough. Energies are electronic, with no zero-point energy unless they say so. The slab is Ir125, with its lowest 75 atoms held, in a cell of 1.86 nm² by 25 Å, with a dipole correction. Its k-mesh is 2×2 shifted for structures and 3×3 shifted for energies, which are extrapolated from a Gaussian smearing of 0.2 eV. Each energy had a search for lower electronic states. rev-vdW-DF2's also tested for a magnet, and the other methods have spin only where it found one. Free molecules and solids were relaxed in rev-vdW-DF2 too, in cells and meshes of their own, and each method has one cutoff for them and the slab. Atoms count as bonded within 1.22 times the sum of their covalent radii plus 0.1 Å, and hollows of different stacking aren't told apart. Wavenumbers are with the slab held still, so by the reduced mass the stretch of a bond to one of its atoms is too low, by up to about half where that atom is much the lighter.", "search": "The learned potential PET-MAD relaxed 112 starts, which were made by bringing the free molecule down onto the face, so a form that lies behind a barrier isn't among them. It then tried 96 changes to the lowest. Another learned potential relaxed 144 more starts. DFT relaxed 3 of the proposed structures.", "known_errors": ["Against 9 binding energies of H, O and small molecules on Ru, Rh and Ir, derived from measurements, the mean absolute error was 0.33 eV (29% of the mean size) in rev-vdW-DF2, 0.49 (43%) in r²SCAN+rVV10, 0.33 (29%) in optB88-vdW and 0.29 (25%) in RPBE. In rev-vdW-DF2, all of them were too strong. RPBE's error is mostly that of NH₃ and two alkanes, which it binds too weakly or not at all. In rev-vdW-DF2, 7 differences between them of over 0.2 eV (0.61 on average) were 25% off, and 100% had the right sign. So rev-vdW-DF2 missed our pass mark (0.2 eV and 25%, with differences under 50% off and 85% right in sign). Trends between faces are barely tested. No measured case had a halogen, a precursor or a large ligand, or was on Mo or a compound.", "In all 26 whole reactions that were checked against tabulated enthalpies (of metal halides, carbonyls and RuO₄), all four methods put the way from the gaseous precursor to the film too far uphill, by a mean 1.6 to 1.9 eV a molecule (47% to 57% of the mean size). Their spread doesn't show this error, and how it's shared among the steps is unknown.", "A random 75 early fragments were searched again, about three times as hard and from another seed. In rev-vdW-DF2 that found a state over 0.1 eV lower (3% of a mean formation energy) in 6 of them, by at most 0.8 eV. The larger ones among them had had about 50 to 65 starts on PET-MAD, where later ones have 112."], "first_starts_that_became_something_else_on_PET-MAD": {"Ir(Cp)* + 2 CO*": 38, "IrCp(CO)* + CO*": 32}, "adsorption_energy_eV": {"reaction": "IrCp(CO)2(g) → IrCp(CO)2*", "rev-vdW-DF2": -4.7, "r²SCAN+rVV10": -5.28, "optB88-vdW": -4.53, "RPBE": -2.49, "range": "2.79 eV, 66% of their mean size (0.75 eV without RPBE)", "signs": "agree"}, "formation_energy_eV": {"reaction": "Ir(solid) + 7 CH4(g) + 2 H2O(g) → IrCp(CO)2* + 13.5 H2(g)", "rev-vdW-DF2": 5.63, "r²SCAN+rVV10": 6.34, "optB88-vdW": 5.6, "RPBE": 8.21, "range": "2.61 eV, 40% of their mean size (0.74 eV without RPBE)", "signs": "agree"}, "desorption": {"about": "Whole, by detailed balance with an ideal gas, assuming that every collision sticks with no barrier, on 15 sites a nm². It may react sooner. The adsorbate's atoms vibrate harmonically on a rigid slab, with imaginary modes and those under 50 cm⁻¹ raised to that, which understates the entropy of what is loosely bound.", "°C": [200, 300, 400], "rev-vdW-DF2_zero_point_change_on_adsorbing_eV": -0.07, "free_energy_of_adsorption_at_10_Pa_eV": {"rev-vdW-DF2": [-3.25, -2.94, -2.63], "r²SCAN+rVV10": [-3.83, -3.52, -3.22], "optB88-vdW": [-3.07, -2.76, -2.46], "RPBE": [-1.04, -0.73, -0.42]}, "log10_rate_constant_per_s": {"rev-vdW-DF2": [-30.9, -22.2, -16.1], "r²SCAN+rVV10": [-37.2, -27.4, -20.5], "optB88-vdW": [-29.1, -20.7, -14.8], "RPBE": [-7.4, -2.8, 0.4], "range": [29.8, 24.6, 20.9], "range_without_RPBE": [8.1, 6.7, 5.7]}}, "in_rev-vdW-DF2": {"bonded": "Ir to 4 Ir; C to 1 Ir (×5)", "bonds_to_the_slab_Å": {"Ir1–Ir(s)": [2.62, 2.65, 2.8, 2.81], "C4–Ir(s)": [2.24], "C6–Ir(s)": [2.12], "C8–Ir(s)": [2.11], "C10–Ir(s)": [2.24], "C14–Ir(s)": [1.98]}, "own_bonds_Å": {"Ir1–C2": 2.06, "C2–C4": 1.5, "C4–C6": 1.5, "C6–C8": 1.5, "C2–C10": 1.5, "C8–C10": 1.49, "Ir1–C12": 1.86, "C12–O13": 1.16, "Ir1–C14": 2.07, "C14–O15": 1.18}, "bader_charge_e": -0.23, "bader_charges_e": {"Ir1": 0.37, "C2": -0.1, "C4": -0.09, "C6": -0.1, "C8": -0.1, "C10": -0.09, "C12": 0.95, "O13": -1.09, "C14": 0.81, "O15": -1.07}, "work_function_eV": {"clean": 5.81, "with_it": 5.43}, "d_band_centre_of_the_bonded_atoms_when_clean_eV": -2.03, "largest_move_of_a_slab_atom_Å": 0.18, "wavenumbers_cm-1": "47 60 64 86 99 132 147 198 209 225 341 351 379 395 414 462 484 498 507 612 620 723 740 830 866 890 908 915 925 951 974 994 1008 1165 1176 1202 1237 1272 1807 1992 2915 2987 2999 3041 3044", "poses_and_their_eV_above_it_on_the_structures_mesh": [["Ir to 4 Ir; C to 1 Ir (×5)", 0.0], ["Ir to 4 Ir; C to 1 Ir (×4)", 0.19]], "structure_Å": "Ir1 0.00 0.00 1.93; C2 -1.88 -0.08 2.76; H3 -1.79 -0.12 3.86; C4 -2.55 1.16 2.22; H5 -2.36 2.11 2.72; C6 -3.99 0.79 2.01; H7 -4.74 1.32 2.61; C8 -4.06 -0.72 2.00; H9 -4.86 -1.19 2.59; C10 -2.66 -1.22 2.17; H11 -2.55 -2.21 2.62; C12 0.75 -1.07 3.25; O13 1.23 -1.76 4.05; C14 1.33 1.58 2.09; O15 1.78 2.15 3.02; Ir(s) -1.69 -1.36 0.16; Ir(s) -1.67 1.41 0.17; Ir(s) 1.16 -1.38 0.02; Ir(s) 1.20 1.51 0.11; Ir(s) -4.35 1.40 0.01; Ir(s) -4.37 -1.31 0.00"}, "notes_on_the_results": {"doubts": ["It has a ring that lies on the slab, and holds its Ir by only one carbon, so it's well on the way to splitting."]}, "run_times": ["a search for a fragment's poses with the learned potential PET-MAD (140 atoms): 2,333 s on 16 vCPUs (AMD EPYC).", "relaxations with a learned potential, and not DFT (140 atoms): 60 s on one shared H100.", "rev-vdW-DF2 relaxation of a slab, 4 runs (125 to 140 atoms): 186 to 744 s each on 16 vCPUs (AMD EPYC, Intel Xeon).", "a run of the DFT code that needed more memory, 2 runs (125 to 140 atoms): 450 to 639 s each on 16 vCPUs (Intel Xeon).", "rev-vdW-DF2 single point on a slab, with a search for lower electronic states, 2 runs (125 to 140 atoms): 863 to 1,724 s each on 32 vCPUs (Intel Xeon).", "r²SCAN+rVV10 single point on a slab, with a search for lower electronic states, 2 runs (125 to 140 atoms): 405 to 1,234 s each on 16 vCPUs (AMD EPYC, Intel Xeon).", "optB88-vdW single point on a slab, with a search for lower electronic states, 2 runs (125 to 140 atoms): 155 to 211 s each on 16 vCPUs (AMD EPYC).", "RPBE single point on a slab, with a search for lower electronic states, 2 runs (125 to 140 atoms): 150 to 231 s each on 16 vCPUs (AMD EPYC, Intel Xeon).", "rev-vdW-DF2 single point on a slab, with a search for lower electronic states (125 atoms): 291 s on 16 vCPUs (Intel Xeon).", "rev-vdW-DF2 force constants of an adsorbate by finite differences in the DFT code, 3 runs (140 atoms): 1,443 to 2,707 s each on 16 vCPUs (AMD EPYC, Intel Xeon)."]}